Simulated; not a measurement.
{"formula": "SnP2S6", "space_group": "R3", "property": "the gap and the moments in a hybrid functional", "method": {"name": "a hybrid functional, starting from the crystal as relaxed in r²SCAN+rVV10", "program": "dft", "settings": {"hybrid": "r2SCANh"}, "run_in": "r²SCANh", "as_run": ["The DFT code calculated the crystal as relaxed in r²SCAN+rVV10, with no atom moved, in r²SCANh, which has 10% exact exchange at every range, with the rest of exchange and correlation from r²SCAN."], "in_general": "Bands and any moments are made self-consistent in the hybrid from the ground state's magnetic order, with atoms held and without spin–orbit coupling. The less a crystal screens, the more exact exchange it needs. In our tests against 125 nonmagnetic solids' measured gaps, HSE06 was mostly nearer where PBE0 gave under 5 eV, which averaged 0.5 too wide. PBE0 was nearer above. Beyond 6.5 eV both fell short. The DFT code gives the levels and the moments, and our own scripts find the band edges among them."}, "notes": ["The DFT code calculated the crystal as relaxed in r²SCAN+rVV10, with no atom moved, in r²SCANh, which has 10% exact exchange at every range, with the rest of exchange and correlation from r²SCAN."], "values": {"band_gap_by_r²SCANh_in_eV": 2.15}, "structure": {"cell": {"a": 6.017, "c": 19.484}, "sites": [["Sn", "3a", 0, 0, 0], ["P", "3a", 0, 0, 0.2757], ["P", "3a", 0, 0, 0.3896], ["S", "9b", 0.0122, 0.3393, 0.0845], ["S", "9b", 0.0132, 0.676, 0.9148]], "relaxed_in": "r²SCAN+rVV10", "starting_structure": "a calculated one from the Materials Project"}, "notes_on_the_results": {"notes": ["Band gap (r²SCANh): 2.15 eV, indirect, from a point near k = (0.68, −0.34, 0.25) to Γ. The least direct gap is 2.33 eV, at a point near k = (0.66, −0.35, 0.21). r²SCAN+rVV10's own gap is 1.56 eV, and its least direct gap is 1.73 eV. Here k is in the reciprocal axes of the conventional cell."]}, "run_times": {"this_calculation": ["r²SCANh single point with band energies (9 atoms, 4×4×4 k-mesh, bands at 4 k-points): 17 s on 16 vCPUs (AMD EPYC)."]}}